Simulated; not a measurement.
{"formula": "CaSc2Ga6", "space_group": "Immm", "property": "plasma frequency and Fermi velocity", "method": {"name": "r²SCAN", "program": "The DFT code and BoltzTraP2 26.3.1", "known_error": "In our tests on 28 metals, its plasma frequencies missed the measured ones by 13% in the median and were mostly too high, most of all in the magnets Fe and FeSn, at 1.7 and 2.6 times the measured."}, "notes": ["BoltzTraP2 interpolated the bands from 4063 irreducible k-points. The sums over the Fermi surface are at 300 K, without spin–orbit coupling. The plasma frequency is Drude's, unscreened. All electrons are taken to have one mean free path λ, which isn't calculated. Correlations that make electrons heavier are left out."], "structure": {"cell": {"a": 4.21, "b": 6.971, "c": 12.438}, "sites": [["Ca", "2a", 0, 0, 0], ["Sc", "4j", 0.5, 0, 0.3783], ["Ga", "4h", 0, 0.1789, 0.5], ["Ga", "8l", 0, 0.3051, 0.3099]], "relaxed_in": "r²SCAN", "starting_structure": "a calculated one from the Alexandria database"}, "values": {"plasma_frequency_eV": 2.18, "rms_fermi_velocity_1e5_m_per_s": 4.04, "resistivity_times_mean_free_path_1e-16_ohm_m2": 44.5, "lowest_plasma_frequency_eV": 1.74, "highest_plasma_frequency_eV": 2.7, "resistivity_times_mean_free_path_along_best_axis_1e-16_ohm_m2": 31.3, "resistivity_times_mean_free_path_along_worst_axis_1e-16_ohm_m2": 61.5}, "ground_state": {"method": "r²SCAN", "program": "dft", "energy_above_hull_meV_per_atom": 48, "magnetic_order": "none"}, "notes_on_the_results": {"notes": ["The plasma frequency is 2.70 eV along a, 2.00 along c and 1.74 along b, with a root mean square of 2.18. On their own k-mesh, these sums have 0.23 states per eV and atom at the Fermi level.", "The resistivity times λ is 31.3 × 10⁻¹⁶ Ω m² along a, 52.0 along c and 61.5 along b, with a harmonic mean of 44.5."]}, "run_times": {"this_property": ["r²SCAN single point with band energies (9 atoms, 240 k-points, bands at 77 k-points): 17 s on 4 vCPUs (Intel Xeon).", "r²SCAN single point with band energies, 9 runs (9 atoms, 240 k-points): from 10 s (bands at 192 k-points) to 62 s (bands at 2,031 k-points) on 16 vCPUs, summing to 3.3 min.", "BoltzTraP2, band interpolation and Boltzmann transport, 4 runs (9 atoms): from 3 s (3 bands, 77 irreducible k-points) to 9 s (4 bands, 1,319 irreducible k-points) on 4 vCPUs (Intel Xeon), summing to 18 s.", "BoltzTraP2, band interpolation and Boltzmann transport (9 atoms, 5 bands, 4,063 irreducible k-points): 46 s on 32 vCPUs (Intel Xeon).", "Together these used 80 vCPU-minutes."]}}